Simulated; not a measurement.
{"formula": "AgVF6", "space_group": "P4_2/mcm", "property": "refractive index and optical absorption", "method": {"name": "r²SCAN by independent particles, moved to HSE06's gap, without excitons, local fields, phonons or spin–orbit coupling", "program": "dft", "known_error": "In our tests on 54 crystals with direct gaps over 1.2 eV, it missed the refractive index measured below the gap by 3% on average, while Abbe numbers were about a quarter too high, and absorption near the edge was often only half the measured."}, "notes": ["The onsets share the error of HSE06's gap. In our tests on nine compounds of Cu with an early transition metal, HSE06 was usually too wide, by 0.3 eV on average, and in two such oxides of Ag it was within 0.25.", "The remaining notes are on the crystal's structure and ground state.", "r²SCAN puts Cu's and Ag's filled d levels too high, so such a compound's gap is typically 1 to 2 eV too narrow, and can close."], "caution": "Some of these results are doubtful; see the notes after them.", "structure": {"cell": {"a": 4.79, "c": 9.139}, "sites": [["Ag", "2b", 0, 0, 0.25], ["V", "2c", 0.5, 0.5, 0], ["F", "4i", 0.236, 0.236, 0], ["F", "8o", 0.3128, 0.3128, 0.3624]], "relaxed_in": "r²SCAN", "starting_structure": "a guess, made by putting other elements into another crystal's structure, and relaxing or resizing it with learned potentials"}, "values": {"refractive_index_at_long_wavelengths": 1.98, "electronic_permittivity": 3.91, "refractive_index_at_589_nm": 2.21, "refractive_index_at_589_nm_by_polarisation": {"across c": 2.23, "along c": 2.18}, "birefringence_at_long_wavelengths": 0.024, "birefringence_at_589_nm": 0.055, "abbe_number": null, "onset_of_direct_absorption_at_1_per_μm_eV": 2.57, "onset_above_band_gap_eV": 0.06, "onset_of_direct_absorption_at_10_per_μm_eV": 2.74, "direct_absorption_at_589_nm_per_μm": 0, "efficiency_of_an_ideal_solar_cell_0.5_μm_thick_by_direct_absorption_percent": 10.1}, "ground_state": {"method": "r²SCAN", "program": "dft", "energy_above_hull_meV_per_atom": 7, "magnetic_order": "none"}, "notes_on_the_results": {"notes": ["Every transition is moved up by 1.18 eV, which makes the least direct gap 2.51 eV, as in HSE06. That is also its band gap.", "The transition across r²SCAN's least direct gap, at M, is forbidden or nearly so: its Kane energy 2|p|²/m is under 0.01 eV. The first transition at that point whose mean Kane energy is 1 eV or more lies 3.04 eV higher.", "The polarisations' onsets lie close together: their spread, from where one reaches 1 per μm to where all do, is 0.06 eV.", "Up to 10 eV, the mean ε₂, smoothed by 0.1 eV, has 5 peaks, of which the lowest in energy and the most prominent are 6.8 at 2.9 eV, 9.7 at 5.7 eV, 0.84 at 6.9 eV and 2.2 at 8.9 eV.", "The mean index rises by 0.4946 from 656 to 486 nm, for an Abbe number of 2.5, which doesn't count, since the crystal absorbs at or near those wavelengths.", "Sunlight (AM1.5G) offers 6.1 mA/cm² above the band gap of 2.51 eV, of which a film 500 nm thick on a mirror, with no reflection at its front, absorbs 5.0. With only the radiative loss of a perfect absorber with that gap, a film's efficiency would be 10.1%.", "Spin–orbit coupling, which is left out, narrows the band gap by 0.10 eV, and may move the onsets by as much.", "The remaining notes are on the crystal's structure and ground state.", "The crystal lies 7 meV per atom above another structure of this formula, one from Alexandria in space group R-3."]}, "run_times": {"this_property": ["HSE06 single point with band energies (16 atoms, 64 k-points, bands at 2 k-points): 33 s on 16 vCPUs (AMD EPYC).", "r²SCAN single point with independent-particle optics, 2 runs (16 atoms, 72 k-points): 12 s (1 k-point for the optics, 31 empty bands) and 1.9 min (57 empty bands, k·p interpolation between the k-points) on 4 vCPUs (AMD EPYC).", "Together these used 17 vCPU-minutes."]}}